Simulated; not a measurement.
{"formula": "AgGaP2Se6", "space_group": "P-31c", "property": "point defect", "of": {"defect": "I on Se's site"}, "method": {"name": "HSE06 supercell at one k-point, with the atoms held where r²SCAN+rVV10 left them after a search in PBEsol, and corrected for its size", "program": "VASP 6.6.1, with our DFT code for the band gap and the permittivities, and pydefect 0.10.1 for the correction"}, "notes": ["Charges from +1 to −1 were calculated, in a supercell of 60 atoms whose images lie 11.0 Å apart. There, at one mean-value k-point, away from Γ, VASP relaxed eleven defect structures with PBEsol, and then, with r²SCAN+rVV10, the best at each charge that the defect held. A relaxation stops, often at its first step in the second functional, once it is predicted to gain under 4 meV more in the first or 8 meV in the second, and that gain is counted. One that runs out of steps may have up to 50 meV left. The size correction (after Kumagai and Oba) uses a static permittivity of 6.4 to 18.6 by axis.", "Only the nearest neighbours are listed, so longer bonds may be left out.", "The remaining notes are on the crystal's structure and ground state.", "A real form can lie above another if it is made at high pressure or temperature. DFT can also misrank two forms, as r²SCAN puts rutile above anatase, and hcp Co above bcc.", "r²SCAN+rVV10 puts Cu's and Ag's filled d levels too high, so such a compound's gap is typically 0.6 to 1.1 eV too narrow, and can close."], "caution": "The crystal's structure or ground state is in some doubt; see the notes after the results.", "values": {"host_band_gap_eV": 1.36, "stable_charges": [1, -1], "further_charges_may_be_stable": true, "transition_levels": [{"charges": "+1/-1", "above_valence_band_eV": 1.23, "below_conduction_band_eV": 0.13}]}, "structure": {"cell": {"a": 6.372, "c": 13.404}, "sites": [["Ag", "2c", "1/3", "2/3", 0.25], ["Ga", "2a", 0, 0, 0.25], ["P", "4f", "1/3", "2/3", 0.6665], ["Se", "12i", 0.0171, 0.32, 0.6222]], "relaxed_in": "r²SCAN+rVV10", "starting_structure": "a measured one from the Crystallography Open Database"}, "ground_state": {"method": "r²SCAN+rVV10", "program": "our DFT code", "energy_above_hull_meV_per_atom": 6, "magnetic_order": "none"}, "notes_on_the_results": {"notes": ["VASP then ran HSE06 on four of the defect's structures and on the perfect cell, with the atoms held. Those are the states that were stable in r²SCAN or might become so, and the hybrid hasn't tested any other charge. The valence-band top is the perfect cell's highest level, moved by r²SCAN's step from its k-point to the true top, and the gap of 1.4 eV is HSE06's by our DFT code.", "As the Fermi level rises through the gap, the defect's charge goes from +1 to −1. (+1/−1) lies 1.23 eV above the valence-band top and 0.13 eV below the conduction-band bottom. It takes more than one electron at once, but there the charge 0 lies 0.00 eV higher, so near that a negative U isn't shown.", "Counting from the valence-band top, the study from r²SCAN+rVV10's energies, in the same gap, has (+1/0) at 1.12 eV; (0/−1) at 1.23 eV. That study's energy at a charge of 0 isn't plain r²SCAN's, whose self-interaction tends to spread a carrier. The trapped electron's energy is taken from its orbital, as calculated in the same structure without that carrier. Not all of that study's levels are settled.", "At a charge of +1, it has 1 P at 2.46 Å, where Se had 1 P at 2.20 Å and 1 Ga at 2.62 Å (of which 1 Ga is now 3.25 Å away), and lies 0.3 Å off the site. At a charge of −1, it has 1 Ga at 2.78 Å, 1 P at 2.95 Å, 1 Ag at 2.99 Å and 1 Se at 3.25 Å, where Se had 1 P at 2.20 Å, 1 Ga at 2.62 Å and 1 Ag at 2.85 Å, and lies 0.7 Å off the site.", "The remaining notes are on the crystal's structure and ground state.", "The crystal lies 6 meV per atom above another structure of this formula, a measured one (COD 1509346) in space group Pbca."], "on_the_method": {"known_error": "Twenty donors' levels were 0.13 eV from measured ones on average, but the eight deeper than 0.1 eV were 0.3 off and the worst 1.2."}}, "run_times": {"this_property": ["Our DFT code, r²SCAN single point, 2 runs (20 atoms): 14 s (32 k-points) and 25 s (108 k-points) on 4 vCPUs (AMD EPYC).", "Our DFT code, r²SCAN single point with band energies, 3 runs (20 atoms, 75 k-points): from 13 s (bands at 33 k-points) to 18 s (bands at 54 k-points) on 16 vCPUs (AMD EPYC), summing to 44 s.", "Our DFT code, HSE06 single point with band energies (20 atoms, 48 k-points, bands at 2 k-points): 2.4 min on 32 vCPUs (AMD EPYC).", "Our DFT code, r²SCAN single point with band energies (20 atoms, 48 k-points, bands at 4 k-points): 22 s on 4 vCPUs (AMD EPYC).", "Our DFT code, r²SCAN DFPT Γ-point phonons, permittivity and Born charges with their ground state (20 atoms, 75 k-points, 147-point k-mesh for the density and further k-points of its own for the field's response): 2.8 min on 16 vCPUs (AMD EPYC).", "pydefect, finite-size charge corrections, 31 runs: 2 to 5 s each on 4 vCPUs, summing to 88 s.", "Its runs, timed or not, include those on the perfect crystal, and the semilocal search for the defect's structures."]}}